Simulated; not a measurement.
{"formula": "C5H6AgN3O3", "space_group": "P1", "property": "band gap", "method": {"name": "HSE06, without phonons or spin–orbit coupling, but for the values that name the coupling", "program": "dft", "known_error": "In our tests on 80 compounds of Cu or Ag, HSE06 missed the measured gap by 0.35 eV on average, and was usually too narrow."}, "notes": ["Coordinates of k are in the reciprocal axes of the conventional cell."], "structure": {"cell": {"a": 7.234, "b": 10.241, "c": 10.851, "alpha": 69.73, "beta": 72.23, "gamma": 90.59}, "sites": [["Ag", "1a", -0.0131, 0.0073, 0.0143], ["Ag", "1a", 0.0942, 0.4891, 0.9507], ["Ag", "1a", 0.3888, 0.514, 0.4822], ["Ag", "1a", 0.5578, 0.4804, 0.9228], ["C", "1a", 0.0045, 0.7045, 0.693], ["C", "1a", 0.1315, 0.3622, 0.3688], ["C", "1a", 0.1318, 0.4333, 0.2335], ["C", "1a", 0.1657, 0.2218, 0.4053], ["C", "1a", 0.1821, 0.2355, 0.1773], ["C", "1a", 0.1908, 0.1586, 0.3084], ["C", "1a", 0.3739, 0.8973, 0.8454], ["C", "1a", 0.3922, 0.9536, 0.7044], ["C", "1a", 0.409, 0.7589, 0.8994], ["C", "1a", 0.4467, 0.8709, 0.6251], ["C", "1a", 0.4847, 0.735, 0.6859], ["C", "1a", 0.6481, 0.4255, 0.1921], ["C", "1a", 0.6559, 0.2227, 0.1439], ["C", "1a", 0.6734, 0.3565, 0.3204], ["C", "1a", 0.68, 0.1463, 0.2701], ["C", "1a", 0.688, 0.2132, 0.3599], ["C", "1a", 0.8547, 0.8838, 0.8252], ["C", "1a", 0.886, 0.924, 0.6832], ["C", "1a", 0.9048, 0.7541, 0.8935], ["C", "1a", 0.9604, 0.8327, 0.6171], ["O", "1a", 0.0492, 0.2619, 0.9075], ["O", "1a", 0.1871, 0.2291, 0.7138], ["O", "1a", 0.2449, 0.4309, 0.7299], ["O", "1a", 0.4505, 0.7675, 0.3777], ["O", "1a", 0.3995, 0.6954, 0.223], ["O", "1a", 0.4835, 0.9174, 0.1711], ["O", "1a", 0.5249, 0.2556, 0.8671], ["O", "1a", 0.7059, 0.2262, 0.6801], ["O", "1a", 0.7375, 0.427, 0.7031], ["O", "1a", 0.9183, 0.6917, 0.4063], ["O", "1a", 0.88, 0.7215, 0.2079], ["O", "1a", 0.9723, 0.9012, 0.2488], ["N", "1a", 0.0993, 0.4308, 0.4628], ["N", "1a", 0.1546, 0.371, 0.1408], ["N", "1a", 0.1609, 0.3058, 0.7825], ["N", "1a", 0.3209, 0.9749, 0.9317], ["N", "1a", 0.4442, 0.7932, 0.2571], ["N", "1a", 0.4651, 0.6803, 0.8212], ["N", "1a", 0.6397, 0.3603, 0.1059], ["N", "1a", 0.6561, 0.3038, 0.7498], ["N", "1a", 0.6797, 0.4326, 0.4048], ["N", "1a", 0.7803, 0.9704, 0.8998], ["N", "1a", 0.9236, 0.7709, 0.2882], ["N", "1a", 0.9785, 0.6667, 0.8292], ["H", "1a", 0.0221, 0.3664, 0.5613], ["H", "1a", 0.0626, 0.6302, 0.6451], ["H", "1a", 0.034, 0.5194, 0.4355], ["H", "1a", 0.1084, 0.5428, 0.2004], ["H", "1a", 0.1714, 0.1649, 0.5087], ["H", "1a", 0.1989, 0.1895, 0.099], ["H", "1a", 0.2181, 0.0502, 0.3322], ["H", "1a", 0.3534, 0.933, 0.0215], ["H", "1a", 0.3649, 0.0608, 0.6596], ["H", "1a", 0.383, 0.0773, 0.8834], ["H", "1a", 0.3961, 0.7116, 1.0085], ["H", "1a", 0.4602, 0.9097, 0.516], ["H", "1a", 0.5331, 0.6686, 0.6262], ["H", "1a", 0.63, 0.536, 0.1604], ["H", "1a", 0.6454, 0.1736, 0.0722], ["H", "1a", 0.7221, 0.3776, 0.4873], ["H", "1a", 0.6665, 0.9217, 0.9897], ["H", "1a", 0.6923, 0.0354, 0.2961], ["H", "1a", 0.7072, 0.1564, 0.4592], ["H", "1a", 0.7619, 0.5289, 0.3496], ["H", "1a", 0.7408, 0.0587, 0.8396], ["H", "1a", 0.8481, 0.0243, 0.6273], ["H", "1a", 0.8876, 0.7217, 1.0031], ["H", "1a", 0.9805, 0.8575, 0.508]], "relaxed_in": "r²SCAN+rVV10", "starting_structure": "a measured one from the Crystallography Open Database"}, "values": {"band_gap_eV": 3.64, "gap_type": "direct", "valence_top_at": "zone-boundary point k = (0, 0.5, 0)", "conduction_bottom_at": "zone-boundary point k = (0, 0.5, 0)", "least_direct_gap_eV": 3.64, "band_gap_with_spin_orbit_eV": 3.62}, "ground_state": {"method": "r²SCAN+rVV10", "program": "dft", "energy_above_hull_meV_per_atom": 424, "band_gap_eV": 2.66, "magnetic_order": "none"}, "notes_on_the_results": {"notes": ["The valence bands are as high at the zone-boundary point k = (0, 0.5, 0.5), to within 0.01 eV.", "The gap with spin–orbit coupling is HSE06's, less the 0.02 eV that the coupling takes from the gap in r²SCAN on this structure.", "The remaining notes are on the crystal's structure and ground state.", "Its volume ends 6% smaller than in the measured structure from which it began. The calculation leaves out thermal and zero-point expansion."]}, "run_times": {"this_property": ["HSE06 single point with band energies (72 atoms, 12 k-points, bands at 6 k-points): 68 s on 32 vCPUs (AMD EPYC).", "r²SCAN single point, 2 runs (72 atoms): 21 s (16 k-points) and 65 s (60 k-points) on 16 vCPUs (AMD EPYC).", "r²SCAN single point with band energies, 2 runs (72 atoms, 16 k-points): 37 s (bands at 16 k-points) and 73 s (bands at 65 k-points) on 16 vCPUs (AMD EPYC).", "r²SCAN+SOC single point with band energies (72 atoms, 16 k-points, with a search for the band edges over many further k-points): 5.2 min on 16 vCPUs (AMD EPYC).", "Together these used 2.9 vCPU-hours.", "Of these, the runs added for a study of the band edges with spin–orbit coupling (methods run: r²SCAN, r²SCAN+SOC) used 2.3 vCPU-hours.", "A calculation may also rest on runs that weren't added for it."]}}